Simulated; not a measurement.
{"formula": "Ba3In2O5Se", "space_group": "P4/mmm", "property": "electronic permittivity and Born charges", "method": {"name": "HSE06 perturbation theory, with the ions held, on the structure from r²SCAN", "program": "dft", "known_error": "In our tests of HSE06 on 19 crystals without moments, the electronic permittivity was typically 2% from the measured one, and at worst 35% too low."}, "notes": ["Those differ slightly, which adds to the error of any difference between the runs, and can by itself fail a check.", "The indices and the reflectance, at normal incidence, hold well below the gap and above the vibrations, and the polarisability is by Clausius and Mossotti's relation. A single permittivity is a mean over directions, and the single index and the reflectance follow from the mean electronic permittivity. The principal indices are listed lowest first, and the birefringence is their spread.", "Tensors have x along a and y in the plane of a and b, and a Born tensor is that of the atom at its site's listed position, with a row for each direction of the field. An element's sites are numbered in the structure's order.", "The structure's stability wasn't tested in HSE06.", "The remaining notes are on the crystal's structure and ground state.", "The gap of an oxide of Zn, Cd, In or tetravalent Sn in r²SCAN is often half the real one."], "caution": "Some of these results are doubtful; see the notes after them.", "values": {"electronic_permittivity": 4.54, "refractive_index": 2.13, "principal_refractive_indices": [2.126, 2.126, 2.137], "birefringence": 0.011, "reflectance_below_the_gap": 0.13, "electronic_polarisability_Å3_per_formula_unit": 27.0, "electronic_permittivity_tensor": [[4.52, 0, 0], [0, 4.52, 0], [0, 0, 4.57]], "born_charges_e": [{"site": "Ba1", "mean": 2.88, "tensor": [[2.74, 0, 0], [0, 2.74, 0], [0, 0, 3.16]]}, {"site": "Ba2", "mean": 2.54, "tensor": [[2.54, 0, 0], [0, 2.54, 0], [0, 0, 2.52]]}, {"site": "In", "mean": 3.49, "tensor": [[3.54, 0, 0], [0, 3.54, 0], [0, 0, 3.38]]}, {"site": "O1", "mean": -2.53, "tensor": [[-2.02, 0, 0], [0, -2.02, 0], [0, 0, -3.56]]}, {"site": "O2", "mean": -2.51, "tensor": [[-3.01, 0, 0], [0, -2.26, 0], [0, 0, -2.27]]}, {"site": "Se", "mean": -2.35, "tensor": [[-2.35, 0, 0], [0, -2.35, 0], [0, 0, -2.34]]}]}, "structure": {"cell": {"a": 4.224, "c": 11.701}, "sites": [["Ba", "1a", 0, 0, 0], ["Ba", "2g", 0, 0, 0.3453], ["In", "2h", 0.5, 0.5, 0.1772], ["O", "1c", 0.5, 0.5, 0], ["O", "4i", 0, 0.5, 0.2004], ["Se", "1d", 0.5, 0.5, 0.5]], "relaxed_in": "r²SCAN", "starting_structure": "a calculated one, made by putting other elements into a structure from the Materials Project or the Crystallography Open Database and relaxing it with the learned potential PET-OMat"}, "ground_state": {"method": "r²SCAN", "program": "dft", "energy_above_hull_meV_per_atom": 0, "magnetic_order": "none"}, "notes_on_the_results": {"notes": ["The field's k-mesh was a little too coarse. So HSE06's response is corrected by two thirds of the change that r²SCAN shows from that mesh to a converged one, since HSE06's electronic permittivity changed by about that share in our tests. Uncorrected, the mean electronic permittivity is 4.48.", "Where the gap without exact exchange is narrow or closed, as it is here, HSE06's electronic permittivity can be far off."]}, "run_times": {"this_property": ["HSE06 single point (11 atoms, 36 k-points): 10 s on 16 vCPUs (AMD EPYC).", "HSE06 DFPT permittivity and Born charges with their ground state (11 atoms, 36 k-points): 7.1 min on 16 vCPUs (AMD EPYC).", "r²SCAN DFPT permittivity and Born charges with their ground state (11 atoms, 36 k-points): 77 s on 4 vCPUs (AMD EPYC).", "r²SCAN DFPT permittivity and Born charges with their ground state (11 atoms, 128 k-points, 432-point k-mesh for the density and further k-points of its own for the field's response): 72 s on 16 vCPUs (AMD EPYC).", "Together these used 2.3 vCPU-hours."]}}